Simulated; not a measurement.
{"formula": "Sc2Ru5GaSi2", "space_group": "P4/mbm", "property": "optical response and colour of a metal", "method": {"name": "r²SCAN", "program": "dft", "known_error": "In our tests on 21 metals, its reflectance near 633 nm missed the measured one by 4 percentage points in the median, but by 19 to 28 in copper, TiN and AuAl₂, and in an earlier test by 38 in VN."}, "notes": ["The spectrum is that of independent particles, without local fields or spin–orbit coupling. The free electrons' damping isn't calculated, but taken as 0.1 eV. The transitions between bands are smeared by 0.1 eV, and their lifetimes, which would smooth peaks and dips, are left out.", "A reflectance is a flat surface's at normal incidence, and the colour is that of its mirror reflection in daylight. They and ε are means over polarisations. The film is free-standing and has that mean ε, and the sunlight is AM1.5G. The sphere is far smaller than the wavelength, and a value for a range is a mean over photon energy.", "The lowest plasmon is taken as the first energy at which ε₁ rises through zero with an ε₂ under 2, or under 5 if that zero is sharp. The strongest peak of energy loss can lie far higher. Over 8 eV ε₁ often grazes zero, so the plasmon can be many eV wide, and another zero could have counted. Its energy hasn't been tested against measurement."], "values": {"unscreened_plasma_energy_of_free_electrons_eV": 3.49, "least_unscreened_plasma_energy_over_polarisations_eV": 2.56, "polarisation_of_plasmon_and_onset": "along c", "lowest_plasmon_eV": 20.4, "interband_onset_eV": null, "reflectance_percent": {"450 nm": 48, "550 nm": 45, "633 nm": 44, "650 nm": 43}, "permittivity_at_633_nm": {"ε1": 11, "ε2": 15}, "interband_ε2": {"0.5 eV": 48, "0.75 eV": 19, "1 eV": 18, "1.25 eV": 15, "1.5 eV": 13, "2 eV": 15, "3 eV": 19, "5 eV": 9.6}, "colour_CIELAB": {"L*": 73, "a*": 0, "b*": -2, "C*": 2}, "sunlight_absorbed_by_an_opaque_piece_percent": 50, "daylight_through_a_10_nm_film_percent": 26, "width_of_hyperbolic_range_eV": 0.0, "absorption_of_a_small_sphere_in_water_um2_per_um3": {"400 to 700 nm": 10, "700 to 1350 nm": 7.2}, "mean_interband_ε2_from_800_to_2500_nm": 19}, "structure": {"cell": {"a": 9.675, "c": 3.159}, "sites": [["Sc", "4g", 0.1715, 0.6715, 0], ["Ru", "2c", 0, 0.5, 0.5], ["Ru", "8j", 0.0692, 0.2038, 0.5], ["Ga", "2a", 0, 0, 0], ["Si", "4g", 0.3703, 0.8703, 0]], "relaxed_in": "r²SCAN", "starting_structure": "a calculated one from the Alexandria database"}, "ground_state": {"method": "r²SCAN", "program": "dft", "energy_above_hull_meV_per_atom": 0, "magnetic_order": "none"}, "notes_on_the_results": {"notes": ["The free electrons' plasma energy is 3.49 eV (2.6 across c and 4.8 along c). The plasmon is given for light polarised along c, where the crystal conducts best. That polarisation's ε₁ first rises through zero at 1.18 eV, but with an ε₂ of 13 that is too damped to count as a plasmon. The lowest zero that is sharp, or has little loss, is the plasmon at 20.40 eV.", "Up to 8 eV, the mean ε₂ of the transitions between bands has a local peak of 19 at 3.0 eV. For light polarised along c, the ε₂ of the transitions between bands is already over 1 at 0.3 eV, the lowest energy that is looked at, so no onset is given. A clear window, in which it stays under 1 just above the plasmon, is looked for only where the plasmon lies under 5 eV.", "At 633 nm, depending on the polarisation, it reflects 43% across c and 45% along c, a contrast of 2 points.", "The absorption of a small sphere of it in water has no strong, clear peak between 0.5 and 5 eV, but rises to 54 μm² per μm³ by 5 eV. The sphere's plasmon needs ε₁ near −3.5 and a small ε₂.", "From 4.14 eV to 4.53 eV, ε₁ is negative for one polarisation and positive for another, and that is the widest of several such stretches. But to count as hyperbolic it has to be larger in size than ε₂ in both, and no such range is 0.05 eV wide. Within that stretch it comes nearest at 4.28 eV, where ε is −1.8 + 14i across c and 0.74 + 13i along c."]}, "run_times": {"this_property": ["r²SCAN single point with independent-particle optics (20 atoms, 224 k-points, 112-point k-mesh for the optics, 286 bands, k·p interpolation between the k-points): 7.2 min on 4 vCPUs (Intel Xeon)."]}}